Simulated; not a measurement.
{"formula": "BaPd4As2", "space_group": "Cmmm", "property": "Bader charges", "method": {"name": "r²SCAN, with Bader's analysis of the density", "program": "our DFT code", "known_error": "In our tests on over 100 crystals, our DFT code's and VASP's mean charges of an element differed by 0.01 e in the median, and by about 0.3 e at most, in perchlorates, where our DFT code's match a calculation with all the electrons."}, "notes": ["A Bader charge is not an oxidation state: in a salt it's usually smaller, and in an alloy it also counts how the atoms share the space.", "Our own script averages the atoms' charges, and gives any maximum of the density on a bond between two like atoms of a non-metal or metalloid to those atoms.", "Electrons between the atoms, as in an electride, count as an atom's unless the density has a maximum there."], "structure": {"cell": {"a": 4.483, "b": 14.028, "c": 4.517}, "sites": [["Ba", "2a", 0, 0, 0], ["Pd", "4i", 0, 0.311, 0], ["Pd", "4j", 0, 0.1896, 0.5], ["As", "4j", 0, 0.3816, 0.5]], "relaxed_in": "r²SCAN", "starting_structure": "a calculated one from the Alexandria database"}, "values": {"mean_charges_e": {"Ba": 1.37, "Pd": -0.21, "As": -0.27}, "mean_basin_volumes_Å3": {"Ba": 26.1, "Pd": 18.5, "As": 21.1}}, "ground_state": {"method": "r²SCAN", "program": "our DFT code", "energy_above_hull_meV_per_atom": 37, "magnetic_order": "none"}, "run_times": {"this_property": ["Our DFT code, r²SCAN single point with Bader charges (7 atoms, 648 k-points): 24 s on 4 vCPUs (AMD EPYC)."]}}